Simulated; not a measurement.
{"formula": "Sr2Pt2Cd", "space_group": "Immm", "property": "electric field gradients and quadrupole couplings", "method": {"name": "r²SCAN", "program": "dft", "known_error": "These runs use's own PAW data, which differ from the ground state's."}, "notes": ["The gradients are for atoms at rest. Vzz is the tensor's principal value of largest size. A coupling is the size of eQVzz/h, for the isotope's tabulated quadrupole moment Q (Stone, IAEA, INDC(NDS)-0833, 2021).", "Spin–orbit coupling is left out, which can move the gradients at and beside Pt. In our tests it moved some heavy elements' by next to nothing, and Bi's in Bi₂Se₃ by over half.", "We haven't compared a gradient at Pt with measurement, so the known error doesn't cover it."], "caution": "Some of these results are doubtful; see the notes after them.", "values": {"sites": {"Sr": {"Vzz_1e21_V_per_m2": -5.73, "asymmetry": 0.86, "isotope": "87Sr", "quadrupole_coupling_size_MHz": 42.3, "highest_NQR_line_MHz": 6.61}, "Pt": {"Vzz_1e21_V_per_m2": -25.9, "asymmetry": 0.97}, "Cd": {"Vzz_1e21_V_per_m2": 17.2, "asymmetry": 0.68}}}, "structure": {"cell": {"a": 4.552, "b": 5.966, "c": 9.168}, "sites": [["Sr", "4i", 0, 0, 0.2996], ["Pt", "4g", 0, 0.2726, 0], ["Cd", "2b", 0, 0.5, 0.5]], "relaxed_in": "r²SCAN", "starting_structure": "a measured one from the Crystallography Open Database"}, "ground_state": {"method": "r²SCAN", "program": "dft", "energy_above_hull_meV_per_atom": 1, "magnetic_order": "none"}, "notes_on_the_results": {"notes": ["By Löwdin's projections in the DFT code, Pt's d orbitals hold 9.21 electrons, and dxy + dx²−y² − (dxz + dyz)/2 − dz² is +0.10, with z along the axis of Vzz. These counts move charge from anions to cations, so they compare only between sites with like neighbours, and to about 0.03 electron. A positive imbalance makes Vzz more positive, but uneven p orbitals, which aren't counted, often outweigh it.", "The gradient at Pt is what is left of large parts that cancel.", "At Sr and Cd, a coarser mesh of k-points may change the gradient by up to a quarter, or by 0.04 × 10²¹ V/m² where it is small.", "Where the asymmetry is near 1, Vzz's sign and axis say little."]}, "run_times": {"this_property": ["r²SCAN single point with electric field gradients (5 atoms, 3,200 k-points): 1.9 min on 4 vCPUs (Intel Xeon).", "r²SCAN single point with electric field gradients on a coarser k-mesh as a check (5 atoms, 1,600 k-points): 26 s on 4 vCPUs (Intel Xeon).", "r²SCAN single point (5 atoms, 756 k-points): 18 s on 4 vCPUs (AMD EPYC).", "Together these used 11 vCPU-minutes."]}}